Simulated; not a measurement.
{"fragment": "SiClF3", "formula": "SiClF3", "face": "NbSi₂(10-12)", "about": "Part of a network of reactions for the thermal atomic layer deposition of NbSi2 on itself. The slab was cut from the crystal at rev-vdW-DF2's lattice (a = 4.810, c = 6.607 Å), and is 7.6 Å thick, with its lowest 52% of atoms held and Si outermost. In rev-vdW-DF2 it had the lowest surface energy, by only 1 to 3%, of 24 endings of 6 low-index faces that aren't polar, each in its smallest cell, at chemical potentials midway between those of the film's equilibria with its two neighbouring solids. In rev-vdW-DF2's tests of this slab with Cl, CO and an adatom, a finer k-mesh than the energies' moved an energy of adsorption by up to 0.006 eV (0.5%), a wider cell (where the site was the same) by 0.01 eV (1.0%), and more held layers by 0.03 eV (2.5%), where the percentages are of those energies' mean size.", "method": "Plane-wave PAW DFT. rev-vdW-DF2 made the structures and vibrations, from starts that learned potentials proposed, and r²SCAN+rVV10, optB88-vdW and RPBE are single points on those structures. optB88-vdW is close kin to rev-vdW-DF2, so their agreement shows little, and RPBE has no dispersion, so it binds large fragments too weakly. A star marks what is adsorbed. Each fragment is alone in its cell on a clean face, where a film that grows is crowded and rough. Energies are electronic, with no zero-point energy unless they say so. The slab is Nb27Si60, with its lowest 45 atoms held, in a cell of 1.53 nm² by 25 Å, with a dipole correction. Its k-mesh is 2×2 shifted for structures and 3×3 shifted for energies, which are extrapolated from a Gaussian smearing of 0.2 eV. Each energy had a search for lower electronic states. rev-vdW-DF2's also tested for a magnet, and the other methods have spin only where it found one. Free molecules and solids were relaxed in rev-vdW-DF2 too, in cells and meshes of their own, and each method has one cutoff for them and the slab. Atoms count as bonded within 1.22 times the sum of their covalent radii plus 0.1 Å, and hollows of different stacking aren't told apart. Wavenumbers are with the slab held still, so by the reduced mass the stretch of a bond to one of its atoms is too low, by up to about half where that atom is much the lighter.", "search": "The learned potential PET-MAD relaxed 112 starts, which were made by bringing the free molecule down onto the face, so a form that lies behind a barrier isn't among them. It then tried 96 changes to the lowest. Another learned potential relaxed 144 more starts. DFT relaxed 5 of the proposed structures.", "known_errors": ["Against 9 binding energies of H, O and small molecules on Ru, Rh and Ir, derived from measurements, the mean absolute error was 0.33 eV (29% of the mean size) in rev-vdW-DF2, 0.49 (43%) in r²SCAN+rVV10, 0.33 (29%) in optB88-vdW and 0.29 (25%) in RPBE. In rev-vdW-DF2, all of them were too strong. RPBE's error is mostly that of NH₃ and two alkanes, which it binds too weakly or not at all. In rev-vdW-DF2, 7 differences between them of over 0.2 eV (0.61 on average) were 25% off, and 100% had the right sign. So rev-vdW-DF2 missed our pass mark (0.2 eV and 25%, with differences under 50% off and 85% right in sign). Trends between faces are barely tested. No measured case had a halogen, a precursor or a large ligand, or was on Mo or a compound.", "A random 75 early fragments were searched again, about three times as hard and from another seed. In rev-vdW-DF2 that found a state over 0.1 eV lower (3% of a mean formation energy) in 6 of them, by at most 0.8 eV. The larger ones among them had had about 50 to 65 starts on PET-MAD, where later ones have 112."], "adsorption_energy_eV": {"reaction": "SiClF3(g) → SiClF3*", "rev-vdW-DF2": -0.28, "r²SCAN+rVV10": -0.31, "optB88-vdW": -0.36, "RPBE": 0.12, "range": "0.48 eV, 179% of their mean size (0.08 eV without RPBE)", "signs": "differ, but only by RPBE's"}, "formation_energy_eV": {"reaction": "3 HF(g) + SiH4(g) + HCl(g) → SiClF3* + 4 H2(g)", "rev-vdW-DF2": -4.92, "r²SCAN+rVV10": -5.28, "optB88-vdW": -5.18, "RPBE": -4.04, "range": "1.24 eV, 26% of their mean size (0.36 eV without RPBE)", "signs": "agree"}, "desorption": {"about": "Whole, by detailed balance with an ideal gas, assuming that every collision sticks with no barrier, on 15 sites a nm². It may react sooner. The adsorbate's atoms vibrate harmonically on a rigid slab, with imaginary modes and those under 50 cm⁻¹ raised to that, which understates the entropy of what is loosely bound.", "°C": [200, 300, 400], "rev-vdW-DF2_zero_point_change_on_adsorbing_eV": 0.02, "free_energy_of_adsorption_at_10_Pa_eV": {"rev-vdW-DF2": [0.88, 1.11, 1.33], "r²SCAN+rVV10": [0.85, 1.08, 1.3], "optB88-vdW": [0.8, 1.02, 1.25]}, "log10_rate_constant_per_s": {"rev-vdW-DF2": [13.3, 13.6, 13.8], "r²SCAN+rVV10": [13.0, 13.3, 13.5], "optB88-vdW": [12.4, 12.8, 13.1], "range": [0.9, 0.8, 0.7]}, "unbound_at_this_structure_or_too_weakly_bound_for_a_rate_in": ["RPBE"]}, "in_rev-vdW-DF2": {"bonded": "no bond to the slab", "bonds_to_the_slab_Å": "none, and the nearest contact is 3.44 Å", "own_bonds_Å": {"F1–Si2": 1.58, "Si2–F3": 1.58, "Si2–F4": 1.58, "Si2–Cl5": 2.01}, "bader_charge_e": -0.06, "bader_charges_e": {"F1": -0.85, "Si2": 3.22, "F3": -0.83, "F4": -0.85, "Cl5": -0.74}, "work_function_eV": {"clean": 4.98, "with_it": 4.96}, "largest_move_of_a_slab_atom_Å": 0.01, "wavenumbers_cm-1": "10 15 22 32 35 36 208 209 321 327 328 560 831 949 961", "poses_and_their_eV_above_it_on_the_structures_mesh": [["no bond to the slab", 0.0], ["no bond to the slab", 0.04]], "structure_Å": "F1 0.00 0.00 2.63; Si2 -0.55 -1.32 3.30; F3 -0.75 -1.06 4.84; F4 -1.96 -1.65 2.67; Cl5 0.73 -2.85 3.01"}, "run_times": ["a search for a fragment's poses with the learned potential PET-MAD (92 atoms): 743 s on 16 vCPUs (AMD EPYC).", "relaxations with a learned potential, and not DFT (92 atoms): 17 s on one shared H100.", "rev-vdW-DF2 relaxation of a slab, 6 runs (87 to 92 atoms): 33 to 415 s each on 16 vCPUs (AMD EPYC, Intel Xeon).", "rev-vdW-DF2 single point on a slab, with a search for lower electronic states, 3 runs (87 to 92 atoms): 16 to 439 s each on 16 vCPUs (AMD EPYC).", "r²SCAN+rVV10 single point on a slab, with a search for lower electronic states, 2 runs (87 to 92 atoms): 89 to 249 s each on 16 vCPUs (AMD EPYC).", "optB88-vdW single point on a slab, with a search for lower electronic states, 2 runs (87 to 92 atoms): 48 to 62 s each on 16 vCPUs (AMD EPYC).", "RPBE single point on a slab, with a search for lower electronic states, 2 runs (87 to 92 atoms): 24 to 46 s each on 16 vCPUs (AMD EPYC).", "rev-vdW-DF2 force constants of an adsorbate by finite differences in the DFT code (92 atoms): 564 s on 16 vCPUs (AMD EPYC)."]}